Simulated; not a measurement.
{"formula": "AgScS2", "space_group": "P-3m1", "property": "point defect", "of": {"defect": "interstitial H"}, "method": {"name": "r²SCAN supercell at one k-point, searched from several starting structures in PBEsol, corrected for its size, and set against HSE06's band edges", "program": "VASP 6.6.1, with our DFT code for the band edges and the permittivity, and pydefect 0.10.1 for the correction", "known_error": "Hydrogen's levels were 0.07 eV from measured ones on average in eight semiconductors; formation energies were 0.5 eV off for Schottky and Frenkel pairs, nearly all in halides, and a like calculation of neutral oxygen vacancies was 0.8 eV off."}, "notes": ["Charges from +1 to −1 were calculated, in a supercell of 48 atoms whose images lie 9.8 Å apart. There, at one mean-value k-point, away from Γ, VASP relaxed eleven defect structures with PBEsol, and then, with r²SCAN, the best at each charge that the defect held. A relaxation stops, often at its first step in the second functional, once it is predicted to gain under 4 meV more in the first or 8 meV in the second, and that gain is counted. One that runs out of steps may have up to 50 meV left. The size correction (after Kumagai and Oba) uses a static permittivity of 15 to 30 by axis.", "H₂ is taken as no richer than at 1000 K and 1 bar, and all else is at 0 K. Steam and hydrogen's other gaseous compounds are counted only as solids at 0 K, so in a crystal that hydrogen reduces easily the true formation energy is higher.", "Only its likeliest places were calculated, so a lower one may have been missed. Only the nearest neighbours are listed, so longer bonds may be left out.", "The remaining notes are on the crystal's structure and ground state.", "r²SCAN puts Cu's and Ag's filled d levels too high, so such a compound's gap is typically 0.6 to 1.1 eV too narrow, and can close."], "caution": "Some of these results are doubtful; see the notes after them.", "structure": {"cell": {"a": 3.718, "c": 6.434}, "sites": [["Ag", "1a", 0, 0, 0], ["Sc", "1b", 0, 0, 0.5], ["S", "2d", "1/3", "2/3", 0.2739]], "relaxed_in": "r²SCAN", "starting_structure": "a calculated one from the Open Quantum Materials Database"}, "values": {"host_band_gap_eV": 1.94, "stable_charges": [1, -1], "transition_levels": [{"charges": "+1/-1", "above_valence_band_eV": 1.36, "below_conduction_band_eV": 0.58}], "formation_energy_with_fermi_level_at_valence_band_top_eV": {"+1": 0.67, "-1": 3.38}, "formation_energy_with_fermi_level_in_mid_gap_eV": 1.63, "growth_for_these_energies": {"favours_the_defect": "most", "chemical_potentials_from_elements_at_0_K_eV": {"H": -0.71}, "in_equilibrium_with": ["H₂ gas at 1000 K and 1 bar"]}}, "ground_state": {"method": "r²SCAN", "program": "our DFT code", "energy_above_hull_meV_per_atom": 0, "magnetic_order": "none"}, "notes_on_the_results": {"notes": ["Aligned by the mean electrostatic potential, HSE06's valence-band top lies 0.39 eV below r²SCAN's, and its conduction-band bottom 0.26 eV above r²SCAN's, whose gap is 1.29 eV with the supercell's settings. Unless it is said below, a deep level stays put while those edges move, so its depth changes by that edge's shift.", "The level (+1/−1) takes more than one electron at once (negative U), and there the charge 0 lies 0.56 eV higher by a hydrogen-like estimate.", "At a charge of +1, it has 1 S at 1.36 Å. At a charge of −1, it has 3 Sc at 2.00 Å and 1 S at 2.39 Å.", "Another form of this crystal is 4 meV per atom lower, so this one may be unstable to a distortion that this supercell can't hold."]}, "run_times": {"this_property": ["Our DFT code, r²SCAN single point (4 atoms, 144 k-points): 7 s on 4 vCPUs (Intel Xeon).", "Our DFT code, HSE06 single point with band energies (4 atoms, 243 k-points, bands at 3 k-points): 30 s on 16 vCPUs (Intel Xeon).", "Our DFT code, r²SCAN single point with band energies (4 atoms, 288 k-points, bands at 4 k-points): 8 s on 4 vCPUs (Intel Xeon).", "Our DFT code, r²SCAN DFPT Γ-point phonons, permittivity and Born charges with their ground state (4 atoms, 243 k-points, further k-points of its own for the field's response): 41 s on 4 vCPUs (AMD EPYC).", "Our DFT code, r²SCAN DFPT Γ-point phonons with their ground state (4 atoms, 972 k-points): 13 s on 16 vCPUs (AMD EPYC).", "pydefect, finite-size charge corrections, 11 runs: 2 to 3 s each on 4 vCPUs, summing to 23 s.", "Its runs, timed or not, include those on the perfect crystal, and any on an element, but not those behind its hull of competing phases."]}}